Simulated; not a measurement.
{"formula": "Pb3RuO7", "space_group": "Cmmm", "property": "magnetic ground state among collinear orders", "method": {"name": "r²SCAN", "program": "dft", "known_error": "On oxides and halides that come out as metals without a U in our tests, it told rightly whether a magnet has a net moment or is an antiferromagnet in 25 of 44, and gave moments to 32 of 38 that have no magnetic order. Its competing phases and elements may have used any of our builds. Put on one zero, their energies agreed within 0.13 meV per atom in nine of ten, but about one magnetic run in fifty ended in another state."}, "notes": ["The moments are spins alone, and a site's is that within a sphere whose radius is about 0.4 of its atom's shortest bond. That holds only a third to three quarters of a 4d or 5d ion's spin.", "A label such as O3 counts that element's sites, in the structure's order.", "The values with spin–orbit coupling rest on a further run, with no atom moved and the spins started along c. All the others leave it out.", "Without a U, r²SCAN can turn an insulating oxide or halide with moments into a metal.", "The magnetic orders were compared without spin–orbit coupling, which is strong on Ru, and can change which is lowest.", "r²SCAN can give a metal moments that are too large, or that the real one lacks, and can choose the wrong order."], "caution": "Some of these results are doubtful; see the notes after them.", "structure": {"cell": {"a": 7.685, "b": 10.806, "c": 3.687}, "sites": [["Pb", "2a", 0, 0, 0], ["Pb", "4f", 0.25, 0.25, 0.5], ["Ru", "2b", 0.5, 0, 0], ["O", "2c", 0.5, 0, 0.5], ["O", "4j", 0, 0.1601, 0.5], ["O", "8p", 0.1897, 0.373, 0]], "relaxed_in": "r²SCAN", "starting_structure": "a calculated one from the Alexandria database"}, "values": {"magnetic_order": "antiferromagnetic", "kind_of_order_is_decided_in_this_method": true, "net_moment_μB_per_formula_unit": 0.0, "site_moments_μB": {"Ru": [1.01, -1.01], "O3": [0.04, -0.04]}, "with_spin_orbit": {"sizes_of_spin_moments_μB": {"Ru": 0.98}}, "without_it_on_the_same_k_points": {"sizes_of_spin_moments_μB": {"Ru": 1.0}}, "list_of_orders": [{"order": "spins opposed in all of the Ru–Ru pairs at 3.65 Å and all at 6.64 Å", "energy_meV_per_magnetic_atom": -79}, {"order": "the ground state's order (spins opposed in all of the Ru–Ru pairs at 3.65 Å and half at 6.64 Å)", "energy_meV_per_magnetic_atom": -77}, {"order": "spins opposed in all of the Ru–Ru pairs at 3.65 Å and none at 6.64 Å", "energy_meV_per_magnetic_atom": -73}, {"order": "spins opposed in half of the Ru–Ru pairs at 3.65 Å and none at 6.64 Å (0.6 μB on Ru)", "energy_meV_per_magnetic_atom": -18.2}, {"order": "parallel spins (0.3 μB on Ru)", "energy_meV_per_magnetic_atom": 0}]}, "ground_state": {"method": "r²SCAN", "program": "dft", "energy_above_hull_meV_per_atom": 21}, "notes_on_the_results": {"notes": ["By their coarse meshes of k-points, the list's energies can be several meV off.", "Spins are opposed in all of the Ru–Ru pairs at 3.69 Å. The spins form alternating (111) layers, 3.2 Å apart. The pairs that O bridges at over 140° are Ru–O–Ru at 3.69 Å (180°), all opposed.", "This is the lowest state found from nine collinear starts. The list's distances and energies, per Ru, are from rougher runs with fewer k-points, on the structure relaxed from parallel spins. With the two compared states relaxed and with the full k-points, this state lies 102 meV per Ru below parallel spins. The order that is lowest in the list has no final run to set against this one, so the pattern of the opposed spins is in doubt. The list leaves out further states, from −4.0 up."]}}